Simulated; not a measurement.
{"material": "amorphous SiO₂/largely crystalline HfO₂ with an oxide layer of Bi, at 10.9×10¹⁴ cations/cm²", "family": "thinner and thicker dipole layers between amorphous silica and largely crystalline hafnia", "design": {"dopant": "Bi", "codopant": null, "share": 50, "cations": 12}, "added_cations_1e14_per_cm2": {"Bi": 10.88}, "method": "Learned potentials made this structure. NEP89 quenched the two films, and PET-MAD relaxed them, and then, with every mass set to 25 u, melted the middle of the stack at 5000 K, held it at 3200 K for 4.5 ps, cooled it to 1400 K in 9 ps and then to 100 K, and relaxed it. r²SCAN at 500 eV (PAW, Γ point, dipole correction) then relaxed it for up to 12 steps, towards 0.12 eV/Å. Atoms tagged 0 stayed where the potentials put them, and those tagged 2 moved as one body. The undoped stacks' and crystalline oxides' values were calculated beforehand in the DFT code, with the same PAW files. A threshold shift is the vacuum step of a blank, which is the same stack with a layer of HfO₂, less this stack's. The blank's layer has as many cations as this one. What HSE06 adds to the blank is taken from a blank with eight. No cell was tested for whether bonds still join the silica to the hafnia.", "check_against_measurements": "At this dose the method failed its check. With La, Al and Y, mean shifts from the blank were 0.37 V off, where predicting no shift gives 0.29, though the three came out in the measured order. From the stack with no layer, which wasn't the check's zero, they were 0.20 V off. The measured values were interpolated or scaled from other doses, and the other elements and quantities are unchecked at this one. No measured shift was compared for Bi.", "limits": "There is no silicon channel, gate metal or fixed charge, and the layer was put at the interface by hand. The potentials have no explicit long-range electrostatics. PET-MAD's energies favour large dipoles more than r²SCAN's do, so it probably exaggerates differences between layers. The slab's free faces can set its gap. The melt's height is fixed by an assumed volume for each oxide, which the added thickness mostly repeats.", "note": "This is one small glass. Its step scatters from glass to glass by 0.6 to 1.2 V, depending on the layer, so only the mean of many is a prediction. A state's shares are as the DFT code divides it among the atoms, and another division would give other shares.", "zero_of_the_shifts": "The blank only adds HfO₂ to HfO₂, which should shift nothing, yet its vacuum step lies 0.41 ± 0.05 V from that of the stack with no layer, for an unknown cause. So the zero of these shifts is unsure by about that much, and those from the blank were mostly more negative than the measured ones.", "threshold_shift_of_all_cells_V": {"mean": -0.987, "standard_error": 0.062, "cells": 127, "mean_from_the_stack_with_no_layer": -0.577}, "r2SCAN": {"vacuum_step_hafnia_less_silica_eV": -0.871, "slab_gap_eV": 3.537, "highest_filled_state_shares": {"O": 0.8, "Si": 0.01, "Hf": 0.04, "Bi": 0.15}, "lowest_empty_state_shares": {"O": 0.46, "Si": 0.02, "Hf": 0.02, "Bi": 0.51}, "threshold_shift_V": -0.213, "largest_force_left_eV_per_angstrom": 1.106, "dopants": {"Bi": {"effective_coordination_number": 3.92, "oxygen_bond_angstrom": 2.215, "share_of_its_oxygens_on_Si": 0.41, "share_of_its_oxygens_on_Hf": 0.54}}, "Si_O_Si_bridges": 39, "oxygens_on_one_Si": 18, "O_O_bonds": 0}, "structure_from_the_learned_potentials": {"cell_angstrom": [10.5, 10.5, 31.0], "elements": "O O O Si O O Si O O Si Si Si O O Si Si O Si O Si O Si Si Si O O Si O Si O O O Si Si O O Si O O Si O O Si O O O O O O O O O O Si O Si Si O O Si O O O O O O O O Si O O O O O O O Hf Hf Hf Hf Hf Hf O Hf O Hf O O O O Hf O Hf O O O Hf O O Hf O O O O O O Hf Hf O O O O Hf Hf O O O O O O O O O O Hf O O O O O Hf Hf Hf Hf O Hf O Hf O O O O O Hf O Bi O Bi O O Bi Bi Bi O Bi O Bi Bi O O Bi O O O O O Bi O Bi Bi O O O O", "tags": "100100001000001110111101111100100010100001000010111100110001100001110101211222212111111212221122221122111111212121212111212221212211222212121221111111111111111111111111111111", "positions_angstrom": [[2.076, 0.05, 10.35], [1.394, 6.51, 7.409], [8.62, 4.161, 5.151], [0.701, 6.185, 10.876], [8.257, 10.079, 8.691], [5.277, 7.773, 5.623], [3.845, 8.242, 6.191], [9.301, 0.424, 6.59], [3.907, 3.171, 9.977], [4.896, 7.31, 8.902], [1.675, 0.043, 8.777], [8.517, 4.153, 8.279], [9.757, 8.275, 7.323], [2.667, 0.768, 7.74], [8.258, 9.761, 10.291], [8.894, 1.52, 12.0], [10.038, 1.523, 13.192], [6.628, 7.547, 6.477], [4.353, 5.854, 9.383], [2.781, 0.197, 11.819], [6.328, 2.329, 9.788], [5.403, 9.324, 11.352], [4.367, 3.67, 6.194], [0.951, 3.325, 16.435], [8.798, 8.348, 10.902], [10.073, 5.16, 11.444], [8.709, 4.338, 11.151], [0.524, 7.335, 12.046], [2.022, 5.938, 6.026], [6.277, 7.185, 8.044], [4.916, 8.263, 10.198], [3.202, 4.806, 6.06], [3.911, 0.792, 6.729], [8.727, 9.536, 7.241], [9.219, 0.354, 10.956], [3.847, 7.892, 7.795], [9.473, 7.97, 12.381], [3.892, 2.138, 5.771], [4.679, 3.568, 7.783], [0.535, 7.675, 8.129], [0.061, 2.708, 6.32], [7.396, 4.348, 12.085], [7.195, 4.681, 5.822], [7.486, 8.92, 6.409], [1.434, 8.998, 8.373], [0.747, 5.16, 5.309], [9.35, 2.856, 11.186], [3.81, 9.864, 5.948], [0.223, 6.922, 9.527], [6.742, 9.969, 10.759], [4.501, 1.684, 19.115], [3.922, 8.028, 15.592], [7.202, 4.192, 7.36], [10.064, 4.243, 5.971], [8.479, 6.957, 13.14], [3.706, 4.779, 10.445], [5.148, 2.332, 8.712], [7.341, 6.294, 5.76], [0.371, 0.977, 8.576], [4.987, 6.83, 16.11], [2.527, 1.682, 12.425], [2.702, 7.331, 5.437], [9.688, 4.899, 7.422], [8.979, 2.593, 8.396], [5.714, 4.137, 5.344], [2.116, 5.354, 10.736], [4.51, 4.847, 11.845], [8.237, 4.83, 9.686], [9.943, 1.676, 7.444], [5.541, 8.578, 12.762], [5.21, 1.019, 7.725], [4.389, 0.102, 11.479], [10.07, 0.882, 25.849], [9.847, 5.171, 18.41], [5.742, 7.325, 19.665], [1.321, 3.276, 23.833], [3.073, 4.693, 24.314], [1.321, 2.03, 25.42], [8.326, 7.275, 25.424], [10.115, 5.73, 20.371], [6.573, 4.694, 24.313], [6.439, 0.878, 19.431], [1.362, 9.796, 20.278], [8.3, 8.326, 21.768], [2.256, 2.719, 17.29], [3.213, 0.327, 20.136], [9.042, 7.798, 17.597], [8.332, 8.524, 23.841], [6.508, 4.352, 22.204], [1.322, 5.803, 24.033], [10.074, 9.939, 24.327], [1.324, 8.525, 23.84], [1.408, 3.292, 21.689], [9.908, 9.75, 22.038], [10.077, 8.571, 25.803], [3.072, 8.573, 25.797], [8.322, 2.028, 25.419], [3.07, 3.326, 25.789], [1.028, 7.171, 19.868], [6.616, 5.719, 20.627], [10.071, 3.324, 25.794], [4.821, 0.555, 24.03], [6.217, 1.883, 21.23], [6.243, 7.74, 16.744], [1.442, 4.596, 20.171], [3.245, 7.27, 21.285], [4.995, 8.481, 21.674], [8.587, 3.416, 18.231], [4.824, 5.807, 24.026], [10.106, 7.195, 21.908], [6.57, 3.324, 25.784], [3.112, 4.398, 22.259], [3.07, 9.941, 24.323], [7.322, 8.192, 18.52], [3.077, 6.13, 25.842], [1.047, 8.799, 15.586], [8.324, 0.551, 24.034], [10.134, 4.42, 22.085], [4.34, 5.844, 17.19], [4.899, 4.576, 20.124], [3.072, 0.885, 25.845], [6.55, 7.066, 22.096], [1.32, 0.553, 24.036], [4.819, 3.281, 23.83], [6.572, 9.942, 24.322], [3.052, 1.989, 21.32], [6.574, 6.131, 25.841], [6.64, 9.603, 22.267], [8.328, 3.276, 23.832], [8.325, 5.804, 24.03], [9.911, 0.212, 20.108], [4.727, 3.229, 21.686], [4.82, 2.031, 25.414], [4.825, 7.277, 25.42], [10.073, 6.129, 25.846], [10.074, 4.69, 24.318], [0.856, 4.878, 16.066], [1.324, 7.276, 25.425], [8.081, 9.516, 20.029], [6.575, 8.573, 25.794], [3.153, 9.668, 22.121], [4.823, 8.529, 23.838], [6.57, 0.884, 25.843], [1.392, 8.304, 21.644], [7.917, 10.201, 15.269], [2.729, 0.84, 16.304], [2.734, 10.263, 18.158], [6.006, 9.893, 15.82], [8.18, 4.317, 20.138], [9.828, 9.256, 13.258], [3.101, 5.965, 19.534], [1.012, 8.685, 17.902], [9.915, 10.441, 14.949], [10.073, 2.729, 17.075], [6.31, 6.481, 12.833], [7.692, 4.666, 16.997], [9.308, 5.957, 16.444], [8.293, 2.738, 21.665], [1.265, 2.467, 15.027], [6.62, 10.026, 17.888], [2.3, 7.882, 14.165], [4.719, 1.498, 16.204], [10.289, 10.305, 18.183], [5.591, 6.086, 14.778], [4.969, 9.907, 20.207], [0.198, 1.873, 20.945], [1.063, 3.001, 13.018], [2.431, 9.626, 12.977], [4.831, 3.231, 17.568], [5.761, 2.754, 11.846], [6.735, 2.45, 18.097], [7.425, 1.553, 12.59], [8.458, 1.584, 19.558], [8.28, 6.901, 20.109]]}, "structure_after_r2SCAN": {"cell_angstrom": [10.5, 10.5, 31.0], "elements": "O O O Si O O Si O O Si Si Si O O Si Si O Si O Si O Si Si Si O O Si O Si O O O Si Si O O Si O O Si O O Si O O O O O O O O O O Si O Si Si O O Si O O O O O O O O Si O O O O O O O Hf Hf Hf Hf Hf Hf O Hf O Hf O O O O Hf O Hf O O O Hf O O Hf O O O O O O Hf Hf O O O O Hf Hf O O O O O O O O O O Hf O O O O O Hf Hf Hf Hf O Hf O Hf O O O O O Hf O Bi O Bi O O Bi Bi Bi O Bi O Bi Bi O O Bi O O O O O Bi O Bi Bi O O O O", "tags": "100100001000001110111101111100100010100001000010111100110001100001110101211222212111111212221122221122111111212121212111212221212211222212121221111111111111111111111111111111", "positions_angstrom": [[2.109, 0.104, 10.318], [1.394, 6.51, 7.409], [8.62, 4.161, 5.151], [0.754, 6.123, 10.808], [8.257, 10.079, 8.691], [5.277, 7.773, 5.623], [3.845, 8.242, 6.191], [9.301, 0.424, 6.59], [3.91, 3.125, 9.937], [4.896, 7.31, 8.902], [1.675, 0.043, 8.777], [8.517, 4.153, 8.279], [9.757, 8.275, 7.323], [2.667, 0.768, 7.74], [8.38, 9.78, 10.284], [8.991, 1.544, 12.066], [10.246, 1.619, 13.148], [6.628, 7.547, 6.477], [4.36, 5.843, 9.336], [2.943, 0.135, 11.724], [6.355, 2.367, 9.759], [5.527, 9.327, 11.298], [4.367, 3.67, 6.194], [1.843, 4.29, 15.678], [8.978, 8.382, 10.872], [10.113, 5.123, 11.4], [8.724, 4.329, 11.13], [0.685, 7.245, 11.985], [2.022, 5.938, 6.026], [6.277, 7.185, 8.044], [5.018, 8.204, 10.224], [3.202, 4.806, 6.06], [3.911, 0.792, 6.729], [8.727, 9.536, 7.241], [9.29, 0.377, 11.001], [3.847, 7.892, 7.795], [9.719, 8.02, 12.318], [3.892, 2.138, 5.771], [4.679, 3.568, 7.783], [0.535, 7.675, 8.129], [0.061, 2.708, 6.32], [7.448, 4.383, 12.105], [7.195, 4.681, 5.822], [7.486, 8.92, 6.409], [1.434, 8.998, 8.373], [0.747, 5.16, 5.309], [9.308, 2.837, 11.115], [3.81, 9.864, 5.948], [0.224, 6.874, 9.493], [6.87, 9.956, 10.745], [5.6, 2.516, 18.531], [4.261, 8.468, 15.315], [7.202, 4.192, 7.36], [10.064, 4.243, 5.971], [8.663, 7.1, 13.147], [3.763, 4.745, 10.391], [5.148, 2.332, 8.712], [7.341, 6.294, 5.76], [0.371, 0.977, 8.576], [5.426, 7.455, 15.884], [2.821, 1.585, 12.438], [2.702, 7.331, 5.437], [9.688, 4.899, 7.422], [8.979, 2.593, 8.396], [5.714, 4.137, 5.344], [2.15, 5.268, 10.65], [4.563, 4.826, 11.781], [8.238, 4.848, 9.677], [9.943, 1.676, 7.444], [5.726, 8.654, 12.742], [5.21, 1.019, 7.725], [4.526, 0.094, 11.276], [11.144, 1.625, 25.157], [10.778, 6.087, 17.712], [6.592, 8.021, 19.185], [2.395, 4.018, 23.141], [4.147, 5.436, 23.622], [2.394, 2.773, 24.729], [9.4, 8.018, 24.732], [11.141, 6.474, 19.672], [7.647, 5.437, 23.622], [7.533, 1.613, 18.769], [2.476, 10.508, 19.572], [9.321, 9.095, 21.063], [3.093, 3.611, 16.554], [4.286, 1.117, 19.499], [9.482, 8.636, 16.652], [9.406, 9.267, 23.15], [7.603, 5.074, 21.547], [2.396, 6.546, 23.342], [11.147, 10.682, 23.635], [2.398, 9.267, 23.149], [2.45, 3.987, 20.995], [10.953, 10.496, 21.287], [11.15, 9.314, 25.111], [4.146, 9.316, 25.105], [9.396, 2.771, 24.727], [4.144, 4.068, 25.097], [2.122, 7.889, 19.198], [7.693, 6.439, 20.015], [11.145, 4.067, 25.102], [5.895, 1.297, 23.338], [7.354, 2.599, 20.581], [6.657, 8.46, 16.333], [2.313, 5.225, 19.444], [4.229, 8.08, 20.858], [6.021, 9.215, 21.014], [9.489, 4.253, 17.592], [5.898, 6.55, 23.334], [11.133, 7.934, 21.197], [7.644, 4.067, 25.093], [4.183, 5.163, 21.484], [4.144, 10.684, 23.631], [8.039, 8.943, 17.904], [4.151, 6.873, 25.15], [1.448, 8.599, 15.352], [9.398, 1.294, 23.343], [11.189, 5.128, 21.435], [4.834, 6.608, 17.113], [6.12, 5.195, 19.443], [4.146, 1.627, 25.153], [7.638, 7.802, 21.474], [2.394, 1.295, 23.344], [5.893, 4.024, 23.138], [7.645, 10.685, 23.63], [4.14, 2.737, 20.694], [7.648, 6.874, 25.149], [7.697, 10.35, 21.576], [9.402, 4.018, 23.141], [9.398, 6.547, 23.338], [10.978, 0.903, 19.354], [5.844, 3.912, 20.992], [5.894, 2.773, 24.723], [5.899, 8.02, 24.728], [11.146, 6.872, 25.154], [11.147, 5.433, 23.626], [1.9, 5.845, 15.334], [2.398, 8.019, 24.733], [9.032, 10.307, 19.296], [7.649, 9.316, 25.102], [4.22, 10.504, 21.448], [5.897, 9.272, 23.146], [7.643, 1.627, 25.151], [2.436, 9.065, 20.988], [8.291, 10.561, 14.501], [3.477, 1.772, 15.582], [3.806, 11.246, 17.468], [6.47, 10.521, 15.292], [9.29, 5.05, 19.534], [10.247, 9.26, 13.147], [4.158, 6.545, 19.196], [2.461, 9.344, 17.346], [10.389, 10.416, 14.851], [10.905, 3.794, 16.287], [6.564, 6.606, 12.738], [8.376, 5.578, 16.663], [10.066, 6.798, 15.797], [9.427, 3.435, 21.022], [2.021, 3.351, 14.33], [7.44, 10.775, 17.215], [2.753, 7.7, 13.973], [5.479, 2.371, 15.455], [11.396, 10.745, 17.512], [5.922, 6.415, 14.726], [6.018, 10.653, 19.53], [1.362, 2.522, 20.189], [1.302, 2.987, 12.39], [2.635, 9.497, 12.769], [5.904, 3.988, 16.909], [5.828, 2.778, 11.836], [7.782, 3.084, 17.308], [7.503, 1.605, 12.623], [9.566, 2.34, 18.81], [9.246, 7.697, 19.383]]}, "run_times": ["melt and quench of 2 cells with the learned potential PET-MAD, 64 runs (174 atoms): 2,103 to 5,799 s each on 4 vCPUs (AMD EPYC, Intel Xeon).", "r²SCAN relaxation, 127 runs (174 atoms): 125 to 728 s each on 16 vCPUs (AMD EPYC, Intel Xeon).", "HSE06 single point, 4 runs (174 atoms): 515 to 901 s each on 16 vCPUs (AMD EPYC)."]}